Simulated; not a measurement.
{"material": "amorphous Sn₅₃Al₄₀In₇ oxide", "family": "amorphous oxide semiconductors", "design": {"base": "Sn", "second": "In", "second_percent": 7, "third": "Al", "third_percent": 40, "fourth": null, "fourth_percent": 0}, "nominal_atomic_percent": {"Al": 14.47, "In": 2.53, "O": 63.83, "Sn": 19.17}, "method": "One cell of this glass, which learned potentials quenched from the melt and DFT then relaxed. One cell's values scatter about the glass's. Springs kept the hot anions from pairing. So fast a quench leaves more disorder than a real glass has, and the composition may really crystallise or unmix. VASP then calculated the cells in r²SCAN+rVV10 at one k-point, without spin. A cell counts as relaxed if no force is over 0.15 eV/Å. A learned potential proposes how the ions follow a strain or a field, and directions in which it slides are pinned. That can leave one cell's modulus a fifth too high. The moduli are Voigt's averages, an upper bound. Neighbours are counted within 1.32 times the cation's usual distance to its three nearest anions, and their means are over the cations. The mean bond length averages each kind of bond's median. The formation energy is from the elements' crystals and molecules, whose runs had their own cutoff and k-meshes, with no correction. The electrons' responses are plain r²SCAN's. The spectrum is of independent electrons on a finer mesh, with the empty bands raised by HSE06's shift. Tauc's line is fitted where α is 30,000 to 200,000 per cm, and no gap is given where it ends well below the cells' lowest transitions. The index is at 633 nm, from ε∞ in a finite field, with that spectrum's dispersion.", "check_against_measurements": {"summary": "Against measurements on dense films and bulk glasses of oxides and oxynitrides, this method's mean error, and its root-mean-square error in a change, were: density 1% low and 5% (45 cases); Young's modulus 18% low and 21% (29 cases); index 1% high and 3% (34 cases); dielectric constant κ 3% low and 37% (76 cases); Tauc gap 13% low and 23% (31 cases, and 1 with no value). Over amorphous materials of all sorts, they were 1% high and 2% for 50 bond lengths, and 1% high and 13% for 53 coordination numbers. No formation energy or thermal conductivity was compared.", "properties": {"density": {"bar": "met", "least_change_taken_as_resolved": "12%"}, "Young's modulus": {"bar": "missed, with an error in a change of 21% (23% among films), against a bar of 11% and 64% for predicting no change", "least_change_taken_as_resolved": "26%"}, "refractive index": {"bar": "missed, with an error in a change of 4.1% among films, against a bar of 3.5% and 19% for predicting no change", "least_change_taken_as_resolved": "7%"}, "dielectric constant κ": {"bar": "missed, with an error in a change of 37% (45% among films), against a bar of 15% and 90% for predicting no change", "least_change_taken_as_resolved": "57%"}, "mean bond length": {"bar": "missed, with an error in a change of 2.7% among films, against a bar of 2% and 22% for predicting no change", "least_change_taken_as_resolved": "4%"}, "mean coordination number": {"bar": "missed, with an error in a change of 13% (15% among films), against a bar of 10% and 69% for predicting no change", "least_change_taken_as_resolved": "17%"}}}, "atoms_in_the_cell": {"Al": 14, "In": 2, "O": 62, "Sn": 19}, "density_g_per_cm3": 5.529, "youngs_modulus_gpa": 144.133, "mean_coordination": 5.343, "mean_bond_length_angstrom": 1.979, "formation_energy_ev_per_atom": -2.275, "static_dielectric_constant": 11.873, "refractive_index": 1.928, "bulk_modulus_gpa": 121.599, "shear_modulus_gpa": 55.332, "electronic_dielectric_constant": 3.588, "hse06_gap_between_levels_at_gamma_ev": 2.761, "failures": [], "structure_from_the_learned_potential": {"cubic_cell_side_angstrom": 10.513, "positions_angstrom": {"Al": [[5.448, 1.461, 8.589], [7.323, 9.898, 10.273], [0.37, 2.218, 4.199], [6.761, 6.084, 2.266], [1.622, 8.17, 6.99], [7.449, 6.992, 9.621], [2.905, 2.235, 2.962], [8.969, 1.779, 6.677], [6.468, 3.477, 6.884], [9.71, 1.566, 9.915], [4.076, 10.23, 4.726], [5.802, 3.402, 2.438], [2.078, 7.569, 0.481], [0.55, 3.489, 8.24]], "In": [[9.571, 9.795, 5.411], [1.54, 4.995, 5.669]], "O": [[4.91, 6.638, 4.398], [1.375, 0.856, 3.102], [0.301, 4.936, 7.347], [9.91, 0.747, 1.092], [8.552, 2.682, 0.33], [3.088, 0.526, 6.226], [4.176, 3.774, 2.983], [3.561, 4.456, 5.778], [3.492, 4.065, 9.593], [3.416, 7.138, 9.846], [0.754, 3.777, 9.986], [1.104, 1.189, 9.754], [9.34, 2.647, 3.202], [5.184, 2.27, 6.848], [2.591, 6.711, 6.591], [5.601, 10.251, 8.058], [1.855, 2.599, 7.405], [9.673, 2.368, 8.232], [1.754, 3.132, 1.745], [6.98, 4.564, 3.208], [5.009, 9.632, 2.966], [2.736, 9.113, 8.059], [4.063, 1.398, 4.094], [3.613, 1.594, 1.406], [1.873, 6.076, 3.837], [2.302, 8.523, 2.024], [5.706, 9.838, 5.295], [2.043, 2.873, 4.414], [5.114, 6.336, 1.758], [6.075, 5.768, 9.422], [8.757, 5.973, 5.413], [6.183, 0.844, 10.202], [5.294, 7.778, 7.372], [0.427, 9.954, 7.508], [6.361, 8.431, 9.898], [3.92, 9.633, 0.194], [6.156, 5.126, 6.645], [8.167, 0.221, 6.802], [7.894, 8.473, 5.317], [2.68, 5.766, 1.34], [10.255, 1.262, 5.538], [5.803, 3.932, 0.765], [8.761, 8.169, 10.492], [3.68, 1.387, 9.039], [10.491, 3.842, 4.972], [2.966, 8.889, 4.855], [0.29, 7.424, 8.051], [9.841, 5.388, 2.568], [7.928, 3.062, 5.932], [6.356, 1.776, 2.464], [7.611, 7.516, 2.795], [0.458, 8.205, 5.522], [0.476, 6.636, 0.543], [8.391, 0.054, 3.753], [8.517, 5.516, 8.954], [8.774, 0.038, 9.443], [10.352, 8.643, 2.75], [7.257, 10.051, 1.527], [1.016, 9.039, 10.413], [7.782, 5.941, 0.8], [8.175, 7.936, 8.003], [6.72, 2.89, 8.564]], "Sn": [[8.703, 4.306, 4.345], [2.588, 2.511, 10.385], [2.092, 0.56, 7.967], [4.568, 6.213, 6.32], [6.798, 9.197, 6.849], [4.485, 8.746, 9.036], [1.556, 8.062, 3.857], [0.792, 4.779, 1.255], [3.461, 2.436, 5.846], [5.111, 0.249, 1.322], [7.374, 4.126, 10.002], [0.93, 10.113, 1.622], [9.332, 7.195, 1.668], [3.736, 5.71, 3.141], [6.876, 9.235, 3.678], [8.284, 1.305, 2.155], [4.436, 5.486, 0.0], [9.288, 6.257, 7.26], [9.984, 8.971, 9.032]]}}, "structure_relaxed_by_dft": {"cubic_cell_side_angstrom": 10.5, "positions_angstrom": {"Al": [[5.453, 1.459, 8.584], [7.333, 9.866, 10.275], [0.377, 2.214, 4.194], [6.753, 6.071, 2.259], [1.619, 8.167, 6.977], [7.433, 6.981, 9.604], [2.906, 2.234, 2.961], [8.964, 1.768, 6.676], [6.477, 3.477, 6.88], [9.7, 1.562, 9.915], [4.067, 10.221, 4.71], [5.785, 3.39, 2.436], [2.073, 7.539, 0.477], [0.541, 3.491, 8.233]], "In": [[9.556, 9.774, 5.402], [1.54, 4.999, 5.67]], "O": [[4.897, 6.654, 4.391], [1.391, 0.858, 3.083], [0.279, 4.927, 7.333], [9.892, 0.726, 1.094], [8.558, 2.688, 0.339], [3.092, 0.534, 6.217], [4.164, 3.778, 2.984], [3.564, 4.459, 5.768], [3.483, 4.064, 9.571], [3.409, 7.129, 9.825], [0.747, 3.766, 9.979], [1.111, 1.169, 9.773], [9.34, 2.634, 3.197], [5.192, 2.271, 6.842], [2.589, 6.704, 6.593], [5.577, 10.241, 8.046], [1.85, 2.599, 7.41], [9.669, 2.35, 8.23], [1.754, 3.132, 1.751], [6.963, 4.553, 3.201], [4.983, 9.621, 2.97], [2.736, 9.107, 8.046], [4.077, 1.405, 4.087], [3.62, 1.607, 1.405], [1.862, 6.076, 3.828], [2.296, 8.495, 2.015], [5.691, 9.824, 5.289], [2.048, 2.855, 4.418], [5.108, 6.332, 1.752], [6.063, 5.757, 9.395], [8.758, 5.975, 5.384], [6.188, 0.83, 10.191], [5.289, 7.765, 7.368], [0.435, 9.933, 7.484], [6.346, 8.419, 9.889], [3.9, 9.632, 0.205], [6.164, 5.125, 6.615], [8.155, 0.214, 6.802], [7.872, 8.447, 5.319], [2.665, 5.755, 1.33], [10.246, 1.258, 5.531], [5.789, 3.925, 0.764], [8.737, 8.17, 10.481], [3.684, 1.394, 9.032], [10.495, 3.852, 4.941], [2.925, 8.902, 4.862], [0.288, 7.411, 8.036], [9.805, 5.382, 2.568], [7.942, 3.062, 5.936], [6.352, 1.771, 2.455], [7.599, 7.502, 2.793], [0.443, 8.17, 5.513], [0.46, 6.621, 0.548], [8.364, 0.048, 3.768], [8.505, 5.512, 8.936], [8.772, 0.039, 9.435], [10.334, 8.66, 2.734], [7.248, 10.022, 1.539], [1.014, 9.005, 10.385], [7.772, 5.931, 0.793], [8.158, 7.925, 7.997], [6.717, 2.89, 8.561]], "Sn": [[8.703, 4.307, 4.321], [2.589, 2.512, 10.373], [2.097, 0.561, 7.957], [4.57, 6.209, 6.312], [6.777, 9.187, 6.845], [4.474, 8.743, 9.033], [1.536, 8.062, 3.844], [0.774, 4.766, 1.261], [3.47, 2.441, 5.84], [5.11, 0.251, 1.324], [7.375, 4.122, 10.002], [0.968, 10.115, 1.58], [9.317, 7.201, 1.67], [3.726, 5.714, 3.133], [6.854, 9.209, 3.678], [8.281, 1.289, 2.166], [4.429, 5.481, 10.488], [9.265, 6.259, 7.237], [9.972, 8.957, 9.012]]}}, "run_times": ["melt and quench on the learned potential PET-MAD-S 1.6 (with VASP's single points, to correct its pressure), 6 runs (97 to 102 atoms): 3,326 to 4,670 s each on 16 vCPUs (AMD EPYC, Intel Xeon).", "r²SCAN+rVV10 relaxation in VASP, 6 runs (97 to 102 atoms): 335 to 1,698 s each on 16 vCPUs (AMD EPYC, Intel Xeon).", "r²SCAN response to a field in VASP, 4 runs (97 to 102 atoms): 1,669 to 3,723 s each on 16 vCPUs (AMD EPYC).", "r²SCAN+rVV10 force constants in VASP, 4 runs (97 to 102 atoms): 566 to 766 s each on 16 vCPUs (AMD EPYC).", "r²SCAN+rVV10 elastic constants in VASP, 6 runs (97 to 102 atoms): 973 to 1,955 s each on 16 vCPUs (AMD EPYC).", "HSE06 levels in VASP, 4 runs (97 to 102 atoms): 214 to 518 s each on 16 vCPUs (AMD EPYC).", "r²SCAN optical spectrum in VASP, 4 runs (97 to 102 atoms): 1,202 to 2,481 s each on 16 vCPUs (AMD EPYC)."]}